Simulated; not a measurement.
{"formula": "Mg10Si3O14(OH)4", "space_group": "Pnnm", "property": "orbital make-up of the electronic states", "method": {"name": "r²SCAN, with Löwdin's projections of the states", "program": "our DFT code", "known_error": "In our tests on 61 crystals, our DFT code and VASP agreed within 0.05 eV on a centre and 1 point on a share nine times in ten, but another choice of orbitals often changes a share by 10 to 60% of itself, and typically moves a centre by 0.1 eV, or by 0.3 for an early metal's d and 0.7 for a metal's p."}, "notes": ["Our DFT code projects the states on free atoms' orbitals, made orthogonal by Löwdin's method, and our own script averages over energy, so counts and shares are approximate.", "A shell's centre is the mean energy of the middle 80% of its filled states, over all its element's atoms, and its marks are the means around their 10% and 90% points. Its count includes its share of the bonds, so a formally empty shell has one too.", "What a shell has below the lowest energy that is counted, as in the 2s bands of N, O and F, is left out, so its count can be short.", "Energies are from the valence-band top, and states are counted down to −12 eV. A shell may have gaps between its marks, so its centre is a mean and needn't be a level. Weight in a distant band can pull a mark far out, and the centre too.", "The shares of the highest filled and the lowest empty state are means over any states that are degenerate with them. Those within 0.3 eV can differ, since a flatter band nearby can outweigh that state.", "The remaining notes are on the crystal's structure and ground state.", "The measured crystal that matches it was made under high pressure, and may be only metastable at normal pressure.", "The gap in r²SCAN is typically 20 to 30% too narrow, by our tests."], "caution": "Some of these results are doubtful; see the notes after them.", "values": {"filled_shells": {"H 1s": {"electrons_per_atom": 0.3, "centre_eV": -5.09, "lower_mark_eV": -5.7, "upper_mark_eV": -3.5}, "Si 3p": {"electrons_per_atom": 0.9, "centre_eV": -3.81, "lower_mark_eV": -4.8, "upper_mark_eV": -2.2}, "O 2p": {"electrons_per_atom": 5.3, "centre_eV": -2.07, "lower_mark_eV": -4.9, "upper_mark_eV": -0.3}}, "shares_within_0.3_eV_of_the_valence_band_top_percent": {"O 2p": 98, "the rest": 2}, "shares_within_0.3_eV_of_the_conduction_band_bottom_percent": {"H 1s": 5, "O 2p": 3, "Si 3p": 1, "the rest": 91}, "shares_of_the_highest_filled_state_percent": {"O 2p": 99, "the rest": 1}, "shares_of_the_lowest_empty_state_percent": {"H 1s": 5, "O 2p": 1, "the rest": 93}}, "structure": {"cell": {"a": 5.098, "b": 13.979, "c": 8.718}, "sites": [["Mg", "4e", 0, 0, 0.3417], ["Mg", "4f", 0, 0.5, 0.3215], ["Mg", "4g", 0.3315, 0.1737, 0], ["Mg", "8h", 0.1577, 0.8235, 0.176], ["H", "8h", 0.0782, 0.1915, 0.3977], ["Si", "2a", 0, 0, 0], ["Si", "4g", 0.0144, 0.3763, 0], ["O", "4g", 0.0075, 0.2586, 0], ["O", "4g", 0.293, 0.5857, 0], ["O", "4g", 0.3043, 0.921, 0], ["O", "8h", 0.0181, 0.2475, 0.3413], ["O", "8h", 0.1447, 0.0733, 0.1452], ["O", "8h", 0.1681, 0.4135, 0.1565]], "relaxed_in": "r²SCAN", "starting_structure": "a measured one from the Crystallography Open Database"}, "ground_state": {"method": "r²SCAN", "program": "our DFT code", "energy_above_hull_meV_per_atom": 19, "magnetic_order": "none"}, "notes_on_the_results": {"notes": ["The rest of the states lies in shells that aren't named, such as most elements' outer s, or in no orbital, as between the atoms. At the conduction-band bottom it is so large that the named shells are a poor description. Most metals' empty p shells aren't projected on, so their neighbours' counts and shares take in part of that weight."]}, "run_times": {"this_property": ["Our DFT code, r²SCAN single point with density of states (70 atoms, 45 k-points, 308-point k-mesh for the density of states): 2.0 min on 16 vCPUs (AMD EPYC)."]}}